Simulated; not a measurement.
{"formula": "AgNi(SO4)2", "space_group": "P-1", "property": "lattice thermal conductivity", "of": {"temperature_K": 600}, "method": {"name": "the phonons' Boltzmann equation with three-phonon, four-phonon and isotope scattering but none by spins, and wave-like tunnelling between branches, on forces from r²SCAN+U", "program": "The DFT code, phono3py 4.13 and FourPhonon 1.3, with our own scripts for the force constants", "known_error": "In our tests near 300 K, some in PBEsol, crystals that were too anharmonic for this method or had imaginary modes came out at 0.3 to 4 times the measured value."}, "notes": ["The crystal is taken as perfectly ordered, and any mixing of its elements on one kind of site, as in a solid solution, would usually lower the conductivity, and greatly if their masses differ widely.", "The forces are those of the antiferromagnetic state that was calculated, at 0 K. Heat that the spins carry is left out, and so is their scattering of phonons. That scattering would lower the lattice's part, above all where the spins are disordered. In our test at 300 K, MnF₂, MnO and MnTe, and NiO and Fe₂O₃ with a U, came out at 0.7 to 1.4 times their measured conductivities, but Cr₂O₃ at 3.4 times.", "Wavevectors q are in the reciprocal axes of the conventional cell.", "The remaining notes are on the crystal's structure and ground state.", "In our tests on oxides of divalent Mn or Ni, the gap in r²SCAN with a U was mostly too narrow, by up to 1.8 eV.", "r²SCAN+U can choose the wrong magnetic order, or give one to a crystal that really has none."], "caution": "Some of these results are doubtful; see the notes after them.", "values": {"conductivity_W_per_m_K": null}, "structure": {"cell": {"a": 4.805, "b": 8.268, "c": 8.412, "alpha": 114.94, "beta": 96.77, "gamma": 91.2}, "sites": [["Ag", "2i", 0.1608, 0.2052, 0.0074], ["Ni", "2i", 0.2219, 0.7236, 0.4522], ["S", "2i", 0.2369, 0.028, 0.306], ["S", "2i", 0.3283, 0.5335, 0.742], ["O", "2i", 0.0239, 0.4976, 0.745], ["O", "2i", 0.0943, 0.1877, 0.3985], ["O", "2i", 0.0984, 0.8644, 0.3033], ["O", "2i", 0.1979, 0.9889, 0.1095], ["O", "2i", 0.3696, 0.6192, 0.6258], ["O", "2i", 0.4392, 0.6613, 0.9298], ["O", "2i", 0.4616, 0.9509, 0.6339], ["O", "2i", 0.47, 0.3676, 0.6956]], "relaxed_in": "r²SCAN+U (U = 2.4 eV on Ni)", "starting_structure": "a calculated one from the Alexandria database"}, "ground_state": {"method": "r²SCAN+U", "program": "dft", "energy_above_hull_meV_per_atom": 44, "magnetic_order": "antiferromagnetic"}, "notes_on_the_results": {"notes": ["The conductivity isn't settled, since the calculation gives its phonons a mean width of 12.9% of their frequencies, which is too wide for the method, whose limit is 8%. That width may be the method's error, since the crystal has stiff bonds, with phonons up to 1225 cm⁻¹, and where such bonds swing, as in a molecular ion, this method can overstate four-phonon scattering. Without four-phonon scattering, whose calculated rates are unsure once they are so high, the mean width would be 5.9%. The fitted force constants give no imaginary phonon.", "The solution itself came to 0.89 W/(m K), as a mean over directions. That and the figures below may be far off, and count as no values. In our tests, crystals that were too anharmonic mostly came out at 0.4 to 0.9 times their measured conductivities, but CuI at 4 times. The force constants were fitted to the forces in 70 randomly displaced supercells, with Born charges found by perturbation theory with PBEsol+U, on the crystal as relaxed in that, with a U of 6.2 eV on Ni.", "By direction, the solution came to 0.93 W/(m K) along a, 0.89 along b and 0.72 along c, and its principal values are 0.65, 0.83 and 1.21. The lowest lies 29° from c.", "The heat capacity is 2.87 MJ/(m³ K). In displacements as large as classical thermal motion's, the cubic forces are 20% of the harmonic ones. The strongest bonds set that figure, which says little of a loosely held atom. Over all the modes, most of which carry little heat, the phonons' widths are on average 12.9% of their frequencies, and would be 5.9% without four-phonon scattering. Four-phonon collisions make 45% of the scattering of those that carry the heat.", "Half of the heat is carried by phonons below 41 cm⁻¹, and nine tenths below 219, in a spectrum that reaches 1225 and whose widest gap runs from 639 to 886. Half is carried by free paths of over 1.4 nm, in modes that hold 0.83% of the heat capacity. Half is carried by phonons that are faster than 2.0 km/s, and half by those that live longer than 0.79 ps. These medians follow whichever modes still carry the heat, so more scattering can raise them.", "By frequency, in steps of 50 cm⁻¹ from zero, the shares of the heat are 53, 15, 12, 7, 5, 2 and 1%, with 5% above 350. By branch, counted from the lowest at each wavevector, the first 6 carry 26, 14, 14, 5, 3 and 2%, and the other 66 together 36%.", "These are the 8 modes with the largest shares of the heat on this mesh of 275 wavevectors, each with its number of equivalent wavevectors, its frequency, speed and lifetime, and their joint share: branch 2 at q = (0, 1/5, −1/5), ×2, 23 cm⁻¹, 2.5 km/s, 13 ps, 5.7%; branch 1 at q = (1/11, 0, 0), ×2, 15 cm⁻¹, 2.8 km/s, 12 ps, 4.6%; branch 3 at q = (1/11, 0, 0), ×2, 32 cm⁻¹, 5.5 km/s, 2.4 ps, 3.5%; branch 1 at q = (0, 1/5, −1/5), ×2, 18 cm⁻¹, 2.2 km/s, 9.0 ps, 3.2%; branch 1 at q = (0, 0, 1/5), ×2, 19 cm⁻¹, 2.6 km/s, 5.4 ps, 2.6%; branch 1 at q = (1/11, 0, −1/5), ×2, 19 cm⁻¹, 3.0 km/s, 4.5 ps, 2.4%; branch 3 at q = (0, 1/5, 0), ×2, 40 cm⁻¹, 4.0 km/s, 2.1 ps, 2.3%; branch 3 at q = (0, 0, 1/5), ×2, 35 cm⁻¹, 4.3 km/s, 1.6 ps, 2.0%. The modes nearest Γ also stand for the longer waves that the mesh misses, so their shares, and those of the lowest frequencies, depend on the mesh. The four-phonon rates are sampled at random, so the lifetime and share of a mode that is scattered mostly that way can be far off.", "It would be 38% higher without four-phonon scattering, the same with one isotope of each element, and the same by relaxation times, which treat every collision as resisting the flow. Tunnelling between modes gives 68% of it, or 0.61 W/(m K), which is left out of the shares of the heat above. Our own correction for the longest sound waves, which phono3py's mesh samples poorly, gives 5% of the conductivity. In grains of 100 nm, whose walls scatter every phonon, it is 0.87 W/(m K), or 98% as much. That includes 0.61 W/(m K) of tunnelling, which was calculated again with the walls' scattering added to the modes' widths. Of the heat in those grains, tunnelling aside, half is carried below 50 cm⁻¹ and nine tenths below 226, and the lowest three branches carry 50%. With tunnelling, the conductivity within such a grain is 0.91 W/(m K) along a, 0.85 along b and 0.71 along c. Tunnelling isn't calculated again for the mean values without four-phonon scattering and with one isotope of each element, but is held at 0.61 W/(m K).", "By the fitted force constants, the lowest optical mode at Γ is 46 cm⁻¹, with 89% of its kinetic energy on Ag; and the lowest mode of the waves that double the cell, at q = (0, 1/2, 1/2), is 35 cm⁻¹, with 57% of its kinetic energy on Ag and 26% on O. Under 40 cm⁻¹ the fit can be off by tens of cm⁻¹, and can hide a weak instability. A mode can be low because its atoms are heavy, so these shares needn't show which atom is held most loosely.", "At 600 K its phonons are strongly damped. Heat then also shifts their frequencies, which is left out, and can change the value by a third or more. The widths and the four-phonon share may be too high, and the conductivity too low, since the crystal has stiff bonds, with phonons up to 1225 cm⁻¹, and where such bonds swing, as in a molecular ion, this method can overstate four-phonon scattering.", "A separate calculation of its harmonic spectrum, by frozen waves, found no imaginary mode at its own wavevectors.", "The remaining notes are on the crystal's structure and ground state.", "The crystal's relaxation began in space group R-3 with 12 atoms in the primitive cell, and didn't keep that symmetry.", "The crystal lies 44 meV per atom above another structure of this formula, one from our own calculations in space group P-1 too but with its atoms arranged differently.", "Against the structure on which the magnetic orders were first compared, the lowest one's relaxation shifts atoms by up to 0.64 Å."]}, "run_times": {"this_property": ["Drawing of randomly displaced supercells: 6 s on 4 vCPUs (AMD EPYC).", "r²SCAN+U single point, 72 runs (spin-polarised): from 2.4 min (144 atoms, 12 k-points) to 68 min (240 atoms, 12 k-points) on 16 vCPUs, summing to 15 h.", "r²SCAN+U single point, 2 runs (240 atoms, 24 k-points, spin-polarised): 17 to 20 min each on 32 vCPUs (Intel Xeon).", "PBEsol+U single point, 3 runs (48 atoms, spin-polarised): from 17 s (3×3×3 k-mesh) to 1.7 min (64 k-points) on 16 vCPUs, summing to 2.3 min.", "PBEsol+U search for the lowest filling of the orbitals (48 atoms, 8 k-points, spin-polarised, light settings): 61 s on 16 vCPUs (Intel Xeon).", "PBEsol+U relaxation (48 atoms, 36 k-points, spin-polarised, 8 steps): 99 s on 16 vCPUs (Intel Xeon).", "PBEsol+U single point with band energies, 2 runs (48 atoms, 64 k-points, spin-polarised): 2.6 min (bands at 76 k-points) and 4.2 min (bands at 155 k-points) on 16 vCPUs (Intel Xeon).", "PBEsol+U DFPT permittivity and Born charges with their ground state (48 atoms, 64 k-points, further k-points of its own for the field's response, spin-polarised): 31 min on 16 vCPUs (Intel Xeon).", "phono3py and FourPhonon, phonon Boltzmann transport with three-phonon scattering and randomly sampled four-phonon processes, after a fit of force constants to given forces (24 atoms, 275 three-phonon q-points): 20 min on 16 vCPUs (AMD EPYC).", "Together these used 268 vCPU-hours."]}}